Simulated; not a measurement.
{"formula": "La8CoCu2", "space_group": "C2/m", "property": "Bader charges", "method": {"name": "r²SCAN, with Bader's analysis of the density", "program": "our DFT code", "known_error": "In our tests on over 100 crystals, our DFT code's and VASP's mean charges of an element differed by 0.01 e in the median, and by about 0.3 e at most, in perchlorates, where our DFT code's match a calculation with all the electrons."}, "notes": ["Sites are numbered by element in the order of the structure's list, and are given only where an element's atoms differ by 0.05 e or more.", "A Bader charge is not an oxidation state: in a salt it's usually smaller, and in an alloy it also counts how the atoms share the space.", "Our own script averages the atoms' charges, and gives any maximum of the density on a bond between two like atoms of a non-metal or metalloid to those atoms.", "Electrons between the atoms, as in an electride, count as an atom's unless the density has a maximum there.", "The remaining notes are on the crystal's structure and ground state.", "r²SCAN puts the magnetic metals Cr, Fe and Co too low in energy beside many of their compounds, so one that has been made can seem unstable, most of all where that element is among its competing phases."], "caution": "The crystal's structure or ground state is in some doubt; see the notes after the results.", "values": {"mean_charges_e": {"La": 0.57, "Co": -1.53, "Cu": -1.5}, "charges_of_unlike_sites_e": {"La1": 0.29, "La2": 0.88, "La3": 0.37, "La4": 0.73}, "mean_basin_volumes_Å3": {"La": 32.9, "Co": 24.7, "Cu": 27.8}}, "structure": {"cell": {"a": 19.156, "b": 3.936, "c": 9.131, "beta": 92.5}, "sites": [["La", "4i", 0.0932, 0, 0.5062], ["La", "4i", 0.1553, 0, 0.9905], ["La", "4i", 0.2681, 0, 0.6678], ["La", "4i", 0.4976, 0, 0.8038], ["Co", "2a", 0, 0, 0], ["Cu", "4i", 0.3392, 0, 0.2717]], "relaxed_in": "r²SCAN", "starting_structure": "a calculated one from the Alexandria database"}, "ground_state": {"method": "r²SCAN", "program": "our DFT code", "energy_above_hull_meV_per_atom": 53, "magnetic_order": "ferromagnetic", "kind_of_order_is_decided_in_this_method": false}, "notes_on_the_results": {"notes": ["The remaining notes are on the crystal's structure and ground state.", "The magnetic order is undecided, since a rougher run with opposed spins, which are slight within the atomic spheres, ended near or below parallel spins and wasn't followed up. DFT often gives a metal weak moments that the real one lacks, so this one's may not be real."]}, "run_times": {"this_property": ["Our DFT code, r²SCAN single point with Bader charges (11 atoms, 270 k-points, spin-polarised): 3.4 min on 16 vCPUs (Intel Xeon)."]}}